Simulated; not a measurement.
{"formula": "Ba4Au3Ge20", "space_group": "Pm-3n", "property": "sound speeds, the Debye temperature, and rough estimates of the thermal conductivity", "method": {"name": "Christoffel's equation for sound, starting from the crystal as relaxed in revTPSS", "program": "VASP 6.6.1", "in_general": "The elastic constants, from strained cells in the ground state's own method, give the speeds and the Debye temperature. Cahill's model gives the conductivity of a glass, and Slack's formula a rough one for the crystal, with no scattering calculated and the anharmonicity guessed from Poisson's ratio. In our test on 51 measured crystals, with r²SCAN's elastic constants, Slack's was typically off by a factor of 2.6, either way. The ground state's own program gives the stresses. Our own scripts fit the elastic constants to them, and apply the published formulas."}, "values": {"longitudinal_sound_speed_of_a_polycrystal_in_km/s": null, "shear_sound_speed_of_a_polycrystal_in_km/s": null, "Debye_mean_of_the_sound_speeds_in_km/s": null, "highest_sound_speed_in_any_direction_in_km/s": null, "lowest_sound_speed_in_any_direction_in_km/s": null, "acoustic_impedance_of_a_polycrystal_in_MRayl": null, "Debye_temperature_from_the_elastic_constants_in_K": null, "least_lattice_thermal_conductivity_at_300_K_by_Cahill's_model_in_W/(m_K)": null, "lattice_thermal_conductivity_at_300_K_by_Slack's_formula_in_W/(m_K)": null}, "structure": {"cell": {"a": 10.789}, "sites": [["Ba", "2a", 0, 0, 0], ["Ba", "6c", 0.25, 0, 0.5], ["Au", "6d", 0.25, 0.5, 0], ["Ge", "16i", 0.1832, 0.1832, 0.1832], ["Ge", "24k", 0, 0.1168, 0.3087]], "relaxed_in": "revTPSS", "starting_structure": "a calculated one from the Materials Project"}, "notes_on_the_results": {"notes": ["Sound, from the elastic constants by VASP's revTPSS: not settled, since a strained cell's calculation failed."]}, "run_times": {"this_calculation": ["The learned potential PET-OMat, finite-difference Hessian to precondition DFT's relaxation, 2 runs (54 atoms): 18 to 19 s each on 4 vCPUs (AMD EPYC).", "VASP, revTPSS relaxation in a fixed cell for the elastic constants, unfinished (54 atoms, 6×6×6 k-mesh): 5.0 h on 32 vCPUs (Intel Xeon).", "Together these used 160 vCPU-hours."]}}